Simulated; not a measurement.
{"formula": "Ag2Zn2Al", "space_group": "C2/c", "property": "Bader charges", "method": {"name": "r²SCAN, with Bader's analysis of the density", "program": "our DFT code", "known_error": "In our tests on over 100 crystals, our DFT code's and VASP's mean charges of an element differed by 0.01 e in the median, and by about 0.3 e at most, in perchlorates, where our DFT code's match a calculation with all the electrons."}, "notes": ["A Bader charge is not an oxidation state: in a salt it's usually smaller, and in an alloy it also counts how the atoms share the space.", "Our own script averages the atoms' charges, and gives any maximum of the density on a bond between two like atoms of a non-metal or metalloid to those atoms.", "Electrons between the atoms, as in an electride, count as an atom's unless the density has a maximum there."], "values": {"mean_charges_e": {"Ag": -0.53, "Zn": 0.05, "Al": 0.96}, "mean_basin_volumes_Å3": {"Ag": 18.7, "Zn": 14.3, "Al": 11.7}}, "structure": {"cell": {"a": 9.313, "b": 4.969, "c": 7.191, "beta": 110.77}, "sites": [["Ag", "8f", 0.1943, 0.1581, 0.1491], ["Zn", "8f", 0.1011, 0.3396, 0.4511], ["Al", "4e", 0, 0.8266, 0.25]], "relaxed_in": "r²SCAN", "starting_structure": "a calculated one from the Alexandria database"}, "ground_state": {"method": "r²SCAN", "program": "our DFT code", "energy_above_hull_meV_per_atom": 13, "magnetic_order": "none"}, "run_times": {"this_property": ["Our DFT code, r²SCAN single point with Bader charges (10 atoms, 576 k-points): 17 s on 16 vCPUs (AMD EPYC)."]}}